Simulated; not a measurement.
{"formula": "C24H36N2O6S2", "space_group": "P-1", "property": "effective masses", "method": {"name": "r²SCAN+rVV10 without spin–orbit coupling or phonons, as the bare bands' conductivity masses, averaged over each edge's carriers at 300 K", "program": "The DFT code and BoltzTraP2 26.3.1"}, "notes": ["A carrier's mass is the harmonic mean over directions.", "The distance to the next band is the least at one k-point, among the states within 0.1 eV of the edge.", "A density-of-states mass gives the effective density of states at 300 K, and can lie under the conductivity mass where a band isn't parabolic.", "Values are capped at 50 mₑ. A heavier mass is only rough, and the interpolation's noise can make it far too light.", "Coordinates of k are in the reciprocal axes of the conventional cell.", "The remaining notes are on the crystal's structure and ground state.", "In a crystal of molecules, the gap in r²SCAN+rVV10 was typically 35 to 45% narrower than by G₀W₀ in our tests."], "values": {"electron_mass_mₑ": 46, "electron_masses_by_direction_mₑ": {"at 5° from a": 23, "at 10° from [11−1]": "over 50", "at 21° from b": "over 50"}, "electron_density_of_states_mass_mₑ": 12, "effective_density_of_conduction_states_at_300_K_per_cm3": 1e+21, "conduction_bottom_at": "zone-boundary point k = (0.5, 0.5, 0)", "distance_to_the_next_conduction_band_eV": 1.14, "hole_mass_mₑ": 17, "hole_masses_by_direction_mₑ": {"along a": 6.0, "at 23° from the normal to the ac plane": "over 50", "at 9° from [011]": "over 50"}, "hole_density_of_states_mass_mₑ": 9.5, "effective_density_of_valence_states_at_300_K_per_cm3": 7.3e+20, "valence_top_at": "zone-boundary point k = (0.5, 0, 0.5)", "distance_to_the_next_valence_band_eV": 0.98}, "structure": {"cell": {"a": 5.613, "b": 7.469, "c": 15.014, "alpha": 77.89, "beta": 81.48, "gamma": 86.08}, "sites": [["C", "2i", 0.0119, 0.0459, 0.3512], ["C", "2i", 0.0473, 0.8087, 0.9074], ["C", "2i", 0.08, 0.0868, 0.2473], ["C", "2i", 0.1326, 0.8486, 0.805], ["C", "2i", 0.2322, 0.985, 0.3997], ["C", "2i", 0.2426, 0.4686, 0.3559], ["C", "2i", 0.2806, 0.4111, 0.5207], ["C", "2i", 0.3136, 0.3611, 0.6866], ["C", "2i", 0.329, 0.54, 0.2666], ["C", "2i", 0.3713, 0.4802, 0.4291], ["C", "2i", 0.403, 0.4296, 0.5926], ["C", "2i", 0.4444, 0.3765, 0.7544], ["H", "2i", 0.0611, 0.3128, 0.0717], ["H", "2i", 0.0613, 0.0752, 0.073], ["H", "2i", 0.0791, 0.8329, 0.6268], ["H", "2i", 0.1228, 0.0598, 0.6294], ["H", "2i", 0.071, 0.4032, 0.3727], ["H", "2i", 0.1104, 0.3429, 0.5361], ["H", "2i", 0.1652, 0.9639, 0.2252], ["H", "2i", 0.1411, 0.2967, 0.7044], ["H", "2i", 0.1859, 0.7564, 0.0307], ["H", "2i", 0.2183, 0.1905, 0.2284], ["H", "2i", 0.2221, 0.7258, 0.7842], ["H", "2i", 0.1878, 0.9478, 0.4743], ["H", "2i", 0.2664, 0.955, 0.7888], ["H", "2i", 0.2267, 0.5345, 0.2115], ["H", "2i", 0.3225, 0.8661, 0.3758], ["H", "2i", 0.3514, 0.661, 0.9504], ["H", "2i", 0.3628, 0.0933, 0.384], ["H", "2i", 0.3588, 0.8898, 0.9456], ["O", "2i", 0.08, 0.2622, 0.8753], ["O", "2i", 0.3877, 0.4292, 0.9212], ["O", "2i", 0.4772, 0.1192, 0.8986], ["N", "2i", 0.2524, 0.7768, 0.962], ["S", "2i", 0.3367, 0.2899, 0.8718]], "relaxed_in": "r²SCAN+rVV10", "starting_structure": "a measured one from the Crystallography Open Database"}, "ground_state": {"method": "r²SCAN+rVV10", "program": "dft", "energy_above_hull_meV_per_atom": 113, "magnetic_order": "none"}, "notes_on_the_results": {"notes": ["Electrons, whose edge lies at the zone-boundary point k = (0.5, 0.5, 0): 23.0 mₑ at 5° from a, 59 at 10° from [11−1] and 180 at 21° from b, with a harmonic mean of 45.5. Their density-of-states mass, with all bands and valleys, is 11.7 mₑ. At the edge's own wavevector, the next band lies 1.23 eV higher. Among the states within 0.1 eV of the edge, that vertical distance falls to about 1.14 eV.", "Holes, whose edge lies at the zone-boundary point k = (0.5, 0, 0.5): 5.95 mₑ along a, 180 at 23° from the normal to the ac plane and 310 at 9° from [011], with a harmonic mean of 16.9. Their density-of-states mass, with all bands and valleys, is 9.50 mₑ. At the edge's own wavevector, the next band lies 1.07 eV lower. Among the states within 0.1 eV of the edge, that vertical distance falls to about 0.98 eV.", "The remaining notes are on the crystal's structure and ground state.", "Its volume ends 5% smaller than in the measured structure from which it began. The calculation leaves out thermal and zero-point expansion."], "on_the_method": {"known_error": "We have no test on crystals of molecules or on bands as narrow as its electrons' and holes', whose masses depend strongly on the functional, and whose real carriers often hop as small polarons."}}, "run_times": {"this_property": ["r²SCAN+rVV10 single point with band energies, 4 runs (70 atoms, 18 k-points): from 16 s (bands at 36 k-points) to 44 s (bands at 320 k-points) on 16 vCPUs (AMD EPYC), summing to 2.1 min.", "BoltzTraP2, band interpolation and Boltzmann transport (70 atoms, 2 bands, 61 irreducible k-points): 2 s on 4 vCPUs (AMD EPYC).", "Together these used 34 vCPU-minutes."]}}